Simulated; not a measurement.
{"formula": "MgPtGa5", "space_group": "P4/mmm", "property": "relaxed structure and formation energy", "method": {"name": "r²SCAN", "program": "dft", "known_error": "On alloys and other crystals with few anions or none in our tests, it missed measured formation enthalpies by 0.05 eV per atom and volumes by 1.5% on average. Its competing phases and elements may have used any of our builds. Put on one zero, their energies agreed within 0.13 meV per atom in nine of ten, but about one magnetic run in fifty ended in another state."}, "notes": ["A learned potential took the relaxation's first steps, and DFT finished it. No distortion of lower symmetry was looked for, except any that an order of spins or orbitals brings, so the crystal may be unstable against one.", "The values with spin–orbit coupling rest on a further run, with no atom moved. All the others leave it out.", "The hull is built from a list of measured and predicted phases of these elements, in the same method. Most of those were relaxed by a learned potential and then loosely by DFT, which in a few left the potential's cell as it was.", "In our tests the cohesive energies of 22 transition metals missed by 0.4 eV per atom on average, and a compound carries its elements' errors in proportion.", "The states at the Fermi level are averaged over about 0.1 eV.", "A label such as Ga1 counts that element's sites, in the structure's order.", "The formation energy is relative to hcp Mg, fcc Pt and α-Ga.", "Our list of phases has no other structure of this formula, so none was compared."], "structure": {"cell": {"a": 4.409, "c": 6.332}, "sites": [["Mg", "1a", 0, 0, 0], ["Pt", "1b", 0, 0, 0.5], ["Ga", "1c", 0.5, 0.5, 0], ["Ga", "4i", 0, 0.5, 0.2825]], "relaxed_in": "r²SCAN", "before_relaxation": {"source": "a calculated one from the Alexandria database", "space_group": "P4/mmm", "cell": {"a": 4.441, "c": 6.509}, "sites": [["Mg", "1a", 0, 0, 0], ["Pt", "1b", 0, 0, 0.5], ["Ga", "1c", 0.5, 0.5, 0], ["Ga", "4i", 0, 0.5, 0.2826]]}}, "values": {"formation_energy_eV_per_atom": -0.257, "energy_above_hull_meV_per_atom": 107, "cohesive_energy_eV_per_atom": 3.34, "band_gap_eV": 0.0, "states_at_fermi_level_per_eV_per_atom": 0.32, "unenhanced_sommerfeld_coefficient_mJ_per_K2_per_mol_of_atoms": 0.74, "density_g_per_cm3": 7.66, "volume_Å3_per_atom": 17.58, "magnetic_order": "none", "formation_energy_with_spin_orbit_eV_per_atom": -0.252, "band_gap_with_spin_orbit_eV": 0.0, "states_at_fermi_level_with_spin_orbit_per_eV_per_atom": 0.32, "dimensions_of_bonding": 3, "is_polar": false, "nearest_neighbours_Å": {"Pt–Ga": 2.6, "Ga–Ga": 2.75, "Mg–Ga": 2.84}, "neighbours": {"Mg": "12 Ga (8 at 2.84 and 4 at 3.12 Å) and 2 Pt at 3.17 Å", "Pt": "8 Ga at 2.60 Å and 2 Mg at 3.17 Å", "Ga1": "8 Ga at 2.84 Å and 4 Mg at 3.12 Å [cuboctahedron]", "Ga2": "2 Pt at 2.60 Å, 7 Ga (1 at 2.75, 2 at 2.84 and 4 at 3.12 Å) and 2 Mg at 2.84 Å"}, "lowest_mixture_of_other_formulas": [{"formula": "MgPtGa2", "space_group": "Cmcm", "share_of_atoms": 0.571, "formation_energy_eV_per_atom": -0.637, "structure_is_from": "OQMD"}, {"formula": "Ga", "share_of_atoms": 0.429}], "energy_above_that_mixture_meV_per_atom": 107}, "notes_on_the_results": {"notes": ["No moments survive from a start with parallel spins."]}, "run_times": {"relaxation_and_ground_state": ["The learned potential PET-MAD, first guess at the structure, which DFT may not use (7 atoms): 9 s on 4 vCPUs (AMD EPYC).", "r²SCAN single point, 4 runs (7 atoms): from 6 s (256 k-points, light settings) to 14 s (720 k-points) on 4 vCPUs, summing to 38 s.", "r²SCAN relaxation (7 atoms, 294 k-points, 9 steps): 12 s on 4 vCPUs (AMD EPYC).", "r²SCAN relaxation (7 atoms, 720 k-points, 4 steps): 6 s on 16 vCPUs (AMD EPYC).", "r²SCAN single point with band energies (7 atoms, 392 k-points, bands at 186 k-points): 10 s on 4 vCPUs (AMD EPYC).", "r²SCAN single point with density of states (7 atoms, 245 k-points, 1,960-point k-mesh for the density of states): 10 s on 4 vCPUs (AMD EPYC).", "r²SCAN+SOC single point with density of states (7 atoms, 245 k-points, 1,960-point k-mesh for the density of states): 15 s on 16 vCPUs (AMD EPYC).", "Together these used 11 vCPU-minutes."]}}